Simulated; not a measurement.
{"formula": "Ag2CuPO4", "space_group": "P1", "property": "phonon spectrum", "method": {"name": "harmonic phonons by finite displacements in r²SCAN", "program": "The DFT code for the forces and phonopy 4.13 for the dynamical matrices, with our own scripts for the force constants, their interpolation and the sums", "known_error": "In our tests of r²SCAN on insulators without moments, the highest optical frequency at Γ, without any longitudinal shift, was typically 1.3% from the measured one (91 crystals) and the entropy at 298 K 1.2% (62), with nine in ten within about 6 and 4%, but one soft polar mode was 30% too low. Those tests had phonopy's usual interpolation, and not this one, which hasn't been tested against measurement. It's least sure for the softest sound waves, which it can make too stiff or too soft, and so for the displacements, above all in layers, chains or molecules."}, "notes": ["The force constants are from frozen waves at 8 distinct wavevectors, on a superlattice that is at least 9 Å across.", "The LO–TO splitting is from Born charges and ε∞ found by perturbation theory with r²SCAN.", "The optical frequencies at Γ are without the shift of the longitudinal modes.", "On a superlattice under 10 Å across the displacements may be off by 5% or more, since it has few of the long waves on which they rest.", "The sums over the modes are given whether or not the crystal survives to each temperature, and leave out anharmonicity and thermal expansion.", "An instability between the calculated wavevectors could be missed, as could a weak one to a uniform strain.", "The Debye temperature is that of a Debye spectrum with the same mean frequency, and can lie far from the usual one, which rests on the sound waves.", "Wavevectors q are in the reciprocal axes of the conventional cell.", "The remaining notes are on the crystal's structure and ground state.", "r²SCAN binds monovalent Cu in oxides too weakly against divalent Cu and the metal, by about 0.1 eV for each Cu atom in our test against measurement. So it makes Cu₂O unstable against CuO and Cu, though the real one is stable.", "r²SCAN puts Cu's and Ag's filled d levels too high, so such a compound's gap is typically 0.8 to 1.5 eV too narrow, and can close."], "values": {"has_imaginary_modes": false, "highest_frequency_cm-1": 1095, "optical_frequencies_at_gamma_cm-1": [58, 74, 80, 85, 110, 121, 145, 163, 176, 218, 248, 346, 402, 474, 511, 538, 577, 903, 949, 993, 1035], "highest_longitudinal_frequency_at_gamma_cm-1": 1095, "frequencies_at_zone_boundary_cm-1": {"q = (0, 1/2, 0)": [28, 46, 47, 71, 86, 94, 114, 128, 135, 163, 172, 210, 241, 261, 304, 393, 462, 513, 543, 590, 918, 963, 1009, 1047], "q = (1/2, 0, 1/2)": [29, 45, 64, 73, 79, 84, 106, 120, 140, 147, 169, 181, 215, 237, 344, 402, 479, 512, 539, 583, 903, 962, 1005, 1051], "q = (0, 1/2, 1/2)": [35, 51, 62, 71, 82, 84, 92, 120, 130, 151, 162, 185, 215, 223, 352, 394, 479, 514, 545, 578, 905, 955, 1024, 1043], "q = (1/2, 1/2, 1/2)": [37, 45, 59, 62, 77, 82, 122, 132, 149, 163, 180, 207, 226, 257, 307, 393, 455, 511, 536, 597, 909, 957, 1010, 1058], "q = (1/2, 0, 0)": [37, 51, 56, 70, 90, 95, 111, 126, 135, 153, 179, 194, 234, 258, 310, 403, 461, 512, 526, 610, 903, 949, 1003, 1085], "q = (1/2, 1/2, 0)": [38, 48, 62, 67, 72, 79, 85, 130, 141, 158, 164, 183, 219, 240, 347, 391, 469, 512, 543, 586, 905, 951, 1011, 1058], "q = (0, 0, 1/2)": [38, 51, 56, 67, 77, 87, 106, 131, 146, 165, 181, 205, 228, 260, 301, 404, 475, 519, 525, 590, 911, 958, 1015, 1058]}, "dispersion_cm-1": {"(ζ, 0, 0)": {"ζ = 0": [0, 0, 0, 59, 74, 80, 87, 110, 133, 148, 166, 176, 220, 254, 357, 404, 474, 512, 538, 600, 904, 951, 997, 1090], "ζ = 1/8*": [17, 24, 38, 60, 73, 80, 92, 113, 142, 147, 164, 178, 219, 252, 354, 403, 472, 512, 536, 602, 904, 950, 998, 1089], "ζ = 1/4*": [30, 40, 53, 69, 76, 82, 109, 118, 144, 150, 168, 185, 220, 248, 342, 402, 467, 512, 532, 606, 904, 950, 1000, 1087], "ζ = 3/8*": [36, 48, 55, 71, 84, 91, 113, 123, 138, 153, 174, 194, 230, 250, 323, 402, 463, 512, 528, 609, 903, 950, 1002, 1086], "ζ = 1/2": [37, 51, 56, 70, 90, 95, 111, 126, 135, 153, 179, 194, 234, 258, 310, 403, 461, 512, 526, 610, 903, 949, 1003, 1085]}, "(0, ζ, 0)": {"ζ = 0": [0, 0, 0, 59, 76, 83, 88, 112, 123, 148, 172, 178, 229, 254, 358, 403, 476, 513, 552, 577, 921, 959, 1002, 1052], "ζ = 1/8*": [15, 23, 43, 57, 77, 82, 96, 107, 132, 146, 170, 183, 227, 254, 353, 401, 474, 513, 550, 580, 921, 959, 1003, 1051], "ζ = 1/4*": [26, 37, 51, 67, 79, 91, 103, 115, 135, 153, 167, 198, 224, 254, 340, 398, 468, 513, 547, 584, 919, 961, 1005, 1049], "ζ = 3/8*": [29, 44, 47, 73, 83, 93, 110, 127, 135, 161, 167, 212, 229, 255, 320, 394, 464, 513, 544, 588, 918, 963, 1007, 1048], "ζ = 1/2": [28, 46, 47, 71, 86, 94, 114, 128, 135, 163, 172, 210, 241, 261, 304, 393, 462, 513, 543, 590, 918, 963, 1009, 1047]}, "(0, 0, ζ)": {"ζ = 0": [0, 0, 0, 58, 77, 80, 99, 112, 123, 147, 163, 185, 220, 248, 356, 403, 474, 524, 538, 578, 911, 958, 1011, 1057], "ζ = 1/8*": [17, 24, 37, 60, 74, 81, 99, 114, 132, 148, 166, 186, 220, 246, 352, 403, 474, 523, 536, 580, 911, 958, 1011, 1057], "ζ = 1/4*": [31, 42, 51, 63, 75, 79, 106, 120, 138, 156, 177, 190, 222, 241, 339, 404, 475, 520, 532, 584, 911, 958, 1013, 1058], "ζ = 3/8*": [37, 49, 55, 67, 76, 82, 108, 131, 140, 163, 182, 201, 228, 245, 318, 404, 475, 519, 527, 588, 911, 958, 1014, 1058], "ζ = 1/2": [38, 51, 56, 67, 77, 87, 106, 131, 146, 165, 181, 205, 228, 260, 301, 404, 475, 519, 525, 590, 911, 958, 1015, 1058]}}, "density_of_states": {"bin_width_cm-1": 100, "percent_of_modes": [26, 23, 9, 7, 6, 12, 1, 0, 0, 9, 8]}, "mean_frequency_cm-1": 354, "mean_frequency_by_element_cm-1": {"Ag": 82, "Cu": 170, "P": 604, "O": 474}, "debye_temperature_of_the_mean_frequency_K": 680, "widest_gap_cm-1": 292, "branch_groups": [{"branches": 14, "range_cm-1": [0, 265], "kinetic_energy_percent": {"Ag": 43, "O": 32, "Cu": 19}}, {"branches": 1, "range_cm-1": [301, 365], "kinetic_energy_percent": {"O": 62, "Cu": 22, "P": 15}}, {"branches": 1, "range_cm-1": [391, 404], "kinetic_energy_percent": {"O": 98}}, {"branches": 1, "range_cm-1": [455, 479], "kinetic_energy_percent": {"O": 88}}, {"branches": 2, "range_cm-1": [510, 552], "kinetic_energy_percent": {"O": 73, "P": 26}}, {"branches": 1, "range_cm-1": [577, 610], "kinetic_energy_percent": {"O": 75, "P": 21}}, {"branches": 1, "range_cm-1": [902, 923], "kinetic_energy_percent": {"O": 82, "P": 18}}, {"branches": 1, "range_cm-1": [949, 979], "kinetic_energy_percent": {"O": 72, "P": 28}}, {"branches": 2, "range_cm-1": [993, 1095], "kinetic_energy_percent": {"O": 62, "P": 38}}], "zero_point_energy_meV_per_atom": 65.9, "vibrational_free_energy_meV_per_atom": {"50 K": 65, "100 K": 61, "200 K": 45, "298 K": 21, "600 K": -89, "1000 K": -290}, "vibrational_entropy_J_per_K_mol_atoms": {"50 K": 4.3, "100 K": 10.6, "200 K": 20.2, "298 K": 27.2, "600 K": 41.9, "1000 K": 53.9}, "isochoric_heat_capacity_J_per_K_mol_atoms": {"50 K": 6.6, "100 K": 11.4, "200 K": 16.2, "298 K": 19.0, "600 K": 22.7, "1000 K": 24.0}, "isochoric_specific_heat_at_298_K_J_per_g_K": 0.405, "mean_on_site_force_constant_N_per_m": {"Ag": 57, "Cu": 153, "P": 896, "O": 306}, "rms_displacement_along_one_axis_at_298_K_Å": {"Ag": 0.139, "Cu": 0.109, "P": 0.093, "O": 0.127}, "rms_displacement_along_one_axis_at_0_K_Å": {"Ag": 0.049, "Cu": 0.047, "P": 0.043, "O": 0.064}, "rms_displacement_by_axis_at_298_K_Å": {"Ag": {"a": 0.128, "b": 0.134, "c": 0.137}, "Cu": {"a": 0.107, "b": 0.11, "c": 0.121}, "P": {"a": 0.09, "b": 0.097, "c": 0.1}, "O": {"a": 0.122, "b": 0.133, "c": 0.132}}}, "structure": {"cell": {"a": 4.943, "b": 4.941, "c": 5.217, "alpha": 63.92, "beta": 63.77, "gamma": 84.57}, "sites": [["Ag", "1a", 0, 0, 0], ["Ag", "1a", 0.2493, 0.817, 0.4754], ["Cu", "1a", 0.3914, 0.6081, 0.032], ["P", "1a", 0.6972, 0.2441, 0.5153], ["O", "1a", 0.0062, 0.4254, 0.3734], ["O", "1a", 0.4409, 0.3694, 0.7192], ["O", "1a", 0.6313, 0.2416, 0.2531], ["O", "1a", 0.7284, 0.9109, 0.7309]], "relaxed_in": "r²SCAN", "starting_structure": "a calculated one from the Alexandria database"}, "ground_state": {"method": "r²SCAN", "program": "dft", "energy_above_hull_meV_per_atom": 67, "magnetic_order": "none"}, "notes_on_the_results": {"notes": ["For the interpolation, each force constant, apart from the dipoles' part, which is summed by Ewald's method, is shared among its pair's periodic images, with weights that fall as the seventh power of their distance, and the shares are then adjusted to meet Born and Huang's conditions of rotational invariance and zero stress. That leaves the modes at the superlattice's own wavevectors as they were calculated.", "The zone's boundary is listed only where a wave doubles the cell. The softest mode there has 76% of its kinetic energy on Ag and 13% on O. Ag moves furthest.", "The dispersion's lines are in the reciprocal axes of the conventional cell, and run from Γ up to the wave that doubles the primitive cell. A point with * is interpolated, which is least sure for the lowest branches, and can make a real mode imaginary, or an imaginary one real. At ζ = 0 the longitudinal modes have their shift for that direction. On a superlattice under 10 Å across, a low mode with * can be off by half or more, as one was in our test of HfVGe."]}, "run_times": {"this_property": ["r²SCAN single point, 226 runs: from 8 s (8 atoms, 640 k-points) to 39 s (16 atoms, 320 k-points) on 16 vCPUs, summing to 92 min.", "r²SCAN DFPT permittivity and Born charges with their ground state (8 atoms, 240 k-points, further k-points of its own for the field's response): 2.7 min on 4 vCPUs (Intel Xeon 6975P-C).", "phonopy, phonon spectrum and thermal properties from given force constants (8 atoms): 4 s on 4 vCPUs (Intel Xeon).", "phonopy, phonon spectrum and thermal properties from given force constants (8 atoms): 33 s on 1 vCPU (Intel Xeon).", "phonopy, phonon density of states from given force constants (8 atoms): 14 s on 1 vCPU (Intel Xeon).", "phonopy, phonon dispersion from given force constants (8 atoms): 1 s on 1 vCPU (Intel Xeon).", "Together these used 25 vCPU-hours."]}}